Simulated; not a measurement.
{"formula": "La3AuGeS7", "space_group": "P6_3", "property": "large polarons", "method": {"name": "r²SCAN, by Fröhlich's model and Feynman's solution of it, from the band masses, the Born charges and the vibrations at Γ", "program": "dft", "known_error": "In our tests on six simple semiconductors and halides, the electrons' coupling lay within 20% of the value that follows from measurements in five (listed by Devreese, arXiv:cond-mat/0004497) and was half of it in CuCl (whose measured phonon we took from memory), and holes, edges of d or f bands and compounds of Pb, Bi or Po weren't tested."}, "notes": ["Spin–orbit coupling is left out. Where an edge is made of the levels of Au, other than s levels, it can change that carrier's mass severalfold, and the other values change with the mass.", "Masses are in electron masses, at the polar phonons' energy from each band edge, and α is the Fröhlich coupling. The model leaves out short-range forces, which can trap a carrier whatever its α.", "Here k is in the reciprocal vectors of the cell that is given.", "The remaining notes are on the crystal's structure and ground state.", "The gap in r²SCAN is typically 20 to 30% too narrow, by our tests.", "With spin–orbit coupling a gap in r²SCAN is usually too narrow, so it needn't be nearer the real one than the gap without."], "structure": {"cell": {"a": 10.455, "c": 5.931}, "sites": [["La", "6c", 0.1245, 0.358, 0], ["Au", "2a", 0, 0, 0.4753], ["Ge", "2b", "1/3", "2/3", 0.5855], ["S", "2b", "1/3", "2/3", 0.2163], ["S", "6c", 0.0913, 0.2642, 0.486], ["S", "6c", 0.1104, 0.5874, 0.7353]], "relaxed_in": "r²SCAN", "starting_structure": "a guess, made by putting other elements into another crystal's structure, and relaxing or resizing it with learned potentials"}, "values": {"electron_frohlich_coupling": 1.7, "electron_polaron_binding_meV": 53, "electron_polaron_mass_m_e": 1.4, "hole_frohlich_coupling": null, "hole_polaron_binding_meV": null, "hole_polaron_mass_m_e": null, "mean_longitudinal_polar_phonon_meV": 31}, "ground_state": {"method": "r²SCAN", "program": "dft", "energy_above_hull_meV_per_atom": 0, "magnetic_order": "none"}, "notes_on_the_results": {"notes": ["ε∞ is 6.98 and ε₀ is 15.6, and 1/ε∞ − 1/ε₀, as a mean over directions, is 0.0790. The longitudinal polar modes that screen most lie between 16 and 47 meV.", "Electrons, at K: the conductivity mass is 0.99, and α uses ⟨√m⟩² = 1.0. Summed over the polar modes, α is 1.70, and with a mean phonon of 31 meV the length √(ħ/2mω) is 11.2 Å. The polaron is bound by 53.2 meV, and its mass is 1.4. Another valley at a point near k = (0, 0, 0.33), 0.10 eV further from the gap, is left out.", "Holes, at M: the conductivity mass is 0.37, and α uses ⟨√m⟩² = 1.6. Summed over the polar modes, α is 2.13, and with a mean phonon of 31 meV the length √(ħ/2mω) is 8.6 Å. The polaron is bound by 68.4 meV, and its mass is 0.51. With the band's anisotropy, the coupling is taken to add to the polaron's mass as α = 1.73 would in a round band. By direction and band, the masses run from about 0.33 to 37 or more, so one mass stands for them only roughly. None of these numbers for the holes counts as a value, since in some directions their band turns back short of the energy at which its mass is fitted, which can make the conductivity mass several times too light, and since in r²SCAN another valley at a point near k = (0, 0, 0.31), or a flat stretch of the band, lies within 0.05 eV of their edge, and the model leaves that out."]}, "run_times": {"this_property": ["r²SCAN DFPT Γ-point phonons, permittivity and Born charges with their ground state (24 atoms, 45 k-points, further k-points of its own for the field's response): 2.3 min on 16 vCPUs (AMD EPYC).", "r²SCAN single point with band energies, 2 runs (24 atoms, 36 k-points): 33 s (bands at 91 k-points) and 47 s (bands at 71 k-points) on 16 vCPUs (AMD EPYC).", "r²SCAN single point with band energies, 6 runs (24 atoms, 36 k-points): from 16 s (bands at 1 k-point) to 70 s (bands at 6 k-points) on 4 vCPUs, summing to 3.9 min.", "Together these used 74 vCPU-minutes."]}}